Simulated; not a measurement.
{"formula": "CaZr4O9", "space_group": "C2/m", "property": "infrared spectrum", "method": {"name": "r²SCAN, from the harmonic vibrations at Γ and the Born charges", "program": "dft", "known_error": "In our tests of r²SCAN on 200 measured infrared and Raman lines of 41 crystals, half of the frequencies were within 1.6% and nine in ten within 7%, soft ones worst, but no intensity was compared with a measurement."}, "notes": ["By symmetry, the optical modes are 26Ag + 13Bg, seen in Raman spectra alone; and 14Au + 28Bu, seen in infrared spectra alone.", "Only a few kinds of bond are examined in naming a mode's motion, so it may also stretch others.", "The lines are at their harmonic, transverse frequencies, and a negative one is imaginary. Stability away from Γ wasn't calculated. Intensities are areas, averaged over directions and for a mole of the formula as it's written. A relative one has the largest as 100, and is null where symmetry forbids the line. Brackets give the direction of the field that is absorbed. Only the main shares of the kinetic energy are given.", "The remaining notes are on the crystal's structure and ground state.", "The gap in r²SCAN is typically 20 to 30% too narrow, by our tests."], "caution": "Some of these results are doubtful; see the notes after them.", "values": {"infrared_active_lines": 42, "strongest_line_cm-1": null, "as_calculated_for_the_unstable_structure": {"strongest_line_cm-1": 475, "its_intensity_km_per_mol": 1616, "total_intensity_km_per_mol": 15564, "highest_polar_longitudinal_frequency_cm-1": 739, "lines": [{"frequency_cm-1": -113, "symmetry": "Au (∥ b)", "relative_intensity": 6, "raman_active": false, "kinetic_energy": "Ca 91%"}, {"frequency_cm-1": 63, "symmetry": "Bg", "relative_intensity": null, "raman_active": true, "kinetic_energy": "Zr 81%, O 19%"}, {"frequency_cm-1": 65, "symmetry": "Bu (⊥ b)", "relative_intensity": 5, "raman_active": false, "kinetic_energy": "Ca 70%, O 18%"}, {"frequency_cm-1": 70, "symmetry": "Ag", "relative_intensity": null, "raman_active": true, "kinetic_energy": "Zr 76%, O 24%"}, {"frequency_cm-1": 75, "symmetry": "Au (∥ b)", "relative_intensity": 0, "raman_active": false, "kinetic_energy": "Zr 77%, O 17%"}, {"frequency_cm-1": 84, "symmetry": "Bu (⊥ b)", "relative_intensity": 0, "raman_active": false, "kinetic_energy": "Zr 69%, O 22%"}, {"frequency_cm-1": 95, "symmetry": "Bg", "relative_intensity": null, "raman_active": true, "kinetic_energy": "Zr 90%"}, {"frequency_cm-1": 116, "symmetry": "Bu (⊥ b)", "relative_intensity": 1, "raman_active": false, "kinetic_energy": "Zr 63%, O 24%"}, {"frequency_cm-1": 117, "symmetry": "Ag", "relative_intensity": null, "raman_active": true, "kinetic_energy": "Zr 73%, O 27%"}, {"frequency_cm-1": 119, "symmetry": "Au (∥ b)", "relative_intensity": 0, "raman_active": false, "kinetic_energy": "Zr 61%, Ca 23%, O 16%"}, {"frequency_cm-1": 125, "symmetry": "Ag", "relative_intensity": null, "raman_active": true, "kinetic_energy": "Zr 86%"}, {"frequency_cm-1": 133, "symmetry": "Bg", "relative_intensity": null, "raman_active": true, "kinetic_energy": "Zr 96%"}, {"frequency_cm-1": 145, "symmetry": "Au (∥ b)", "relative_intensity": 2, "raman_active": false, "kinetic_energy": "Zr 88%"}, {"frequency_cm-1": 147, "symmetry": "Bg", "relative_intensity": null, "raman_active": true, "kinetic_energy": "Zr 96%"}, {"frequency_cm-1": 148, "symmetry": "Au (∥ b)", "relative_intensity": 14, "raman_active": false, "kinetic_energy": "Zr 63%, O 19%, Ca 17%"}, {"frequency_cm-1": 168, "symmetry": "Ag", "relative_intensity": null, "raman_active": true, "kinetic_energy": "Zr 75%, O 25%"}, {"frequency_cm-1": 168, "symmetry": "Bu (⊥ b)", "relative_intensity": 10, "raman_active": false, "kinetic_energy": "Zr 46%, Ca 37%, O 16%"}, {"frequency_cm-1": 173, "symmetry": "Bu (⊥ b)", "relative_intensity": 28, "raman_active": false, "kinetic_energy": "O 49%, Zr 30%, Ca 22%"}, {"frequency_cm-1": 188, "symmetry": "Ag", "relative_intensity": null, "raman_active": true, "kinetic_energy": "Zr 73%, O 27%"}, {"frequency_cm-1": 200, "symmetry": "Au (∥ b)", "relative_intensity": 97, "raman_active": false, "kinetic_energy": "O 83%", "motion": "stretches Zr–O"}, {"frequency_cm-1": 202, "symmetry": "Bu (⊥ b)", "relative_intensity": 6, "raman_active": false, "kinetic_energy": "Zr 74%"}, {"frequency_cm-1": 208, "symmetry": "Ag", "relative_intensity": null, "raman_active": true, "kinetic_energy": "Zr 69%, O 31%"}, {"frequency_cm-1": 218, "symmetry": "Bu (⊥ b)", "relative_intensity": 27, "raman_active": false, "kinetic_energy": "Zr 50%, O 36%"}, {"frequency_cm-1": 219, "symmetry": "Bg", "relative_intensity": null, "raman_active": true, "kinetic_energy": "O 89%", "motion": "stretches Zr–O"}, {"frequency_cm-1": 237, "symmetry": "Ag", "relative_intensity": null, "raman_active": true, "kinetic_energy": "Zr 52%, O 48%"}, {"frequency_cm-1": 256, "symmetry": "Au (∥ b)", "relative_intensity": 38, "raman_active": false, "kinetic_energy": "O 89%", "motion": "stretches Zr–O"}, {"frequency_cm-1": 259, "symmetry": "Bu (⊥ b)", "relative_intensity": 6, "raman_active": false, "kinetic_energy": "O 69%, Zr 29%"}, {"frequency_cm-1": 270, "symmetry": "Bu (⊥ b)", "relative_intensity": 5, "raman_active": false, "kinetic_energy": "Zr 57%, O 32%"}, {"frequency_cm-1": 273, "symmetry": "Ag", "relative_intensity": null, "raman_active": true, "kinetic_energy": "Zr 50%, O 50%"}, {"frequency_cm-1": 281, "symmetry": "Bg", "relative_intensity": null, "raman_active": true, "kinetic_energy": "O 98%", "motion": "stretches Zr–O"}, {"frequency_cm-1": 284, "symmetry": "Bu (⊥ b)", "relative_intensity": 18, "raman_active": false, "kinetic_energy": "Zr 39%, O 34%, Ca 27%"}, {"frequency_cm-1": 285, "symmetry": "Ag", "relative_intensity": null, "raman_active": true, "kinetic_energy": "Zr 59%, O 41%"}, {"frequency_cm-1": 298, "symmetry": "Bu (⊥ b)", "relative_intensity": 0, "raman_active": false, "kinetic_energy": "O 48%, Zr 33%, Ca 19%"}, {"frequency_cm-1": 305, "symmetry": "Ag", "relative_intensity": null, "raman_active": true, "kinetic_energy": "O 58%, Zr 42%"}, {"frequency_cm-1": 328, "symmetry": "Bu (⊥ b)", "relative_intensity": 0, "raman_active": false, "kinetic_energy": "O 77%, Zr 21%"}, {"frequency_cm-1": 329, "symmetry": "Au (∥ b)", "relative_intensity": 13, "raman_active": false, "kinetic_energy": "O 98%", "motion": "stretches Zr–O"}, {"frequency_cm-1": 331, "symmetry": "Ag", "relative_intensity": null, "raman_active": true, "kinetic_energy": "O 76%, Zr 24%", "motion": "stretches Zr–O"}, {"frequency_cm-1": 336, "symmetry": "Bu (⊥ b)", "relative_intensity": 63, "raman_active": false, "kinetic_energy": "O 65%, Ca 19%, Zr 16%", "motion": "stretches Zr–O"}, {"frequency_cm-1": 343, "symmetry": "Ag", "relative_intensity": null, "raman_active": true, "kinetic_energy": "O 76%, Zr 24%", "motion": "stretches Zr–O"}, {"frequency_cm-1": 347, "symmetry": "Bu (⊥ b)", "relative_intensity": 97, "raman_active": false, "kinetic_energy": "O 51%, Zr 28%, Ca 21%", "motion": "stretches Zr–O"}, {"frequency_cm-1": 348, "symmetry": "Bg", "relative_intensity": null, "raman_active": true, "kinetic_energy": "O 99%", "motion": "stretches Ca–O and Zr–O"}, {"frequency_cm-1": 371, "symmetry": "Bu (⊥ b)", "relative_intensity": 23, "raman_active": false, "kinetic_energy": "O 50%, Ca 42%"}, {"frequency_cm-1": 372, "symmetry": "Bg", "relative_intensity": null, "raman_active": true, "kinetic_energy": "O 98%", "motion": "stretches Zr–O"}, {"frequency_cm-1": 372, "symmetry": "Ag", "relative_intensity": null, "raman_active": true, "kinetic_energy": "O 84%, Zr 16%", "motion": "stretches Zr–O"}, {"frequency_cm-1": 379, "symmetry": "Au (∥ b)", "relative_intensity": 5, "raman_active": false, "kinetic_energy": "O 70%, Ca 28%", "motion": "stretches Ca–O and Zr–O"}, {"frequency_cm-1": 403, "symmetry": "Bu (⊥ b)", "relative_intensity": 16, "raman_active": false, "kinetic_energy": "O 83%", "motion": "stretches Zr–O"}, {"frequency_cm-1": 406, "symmetry": "Au (∥ b)", "relative_intensity": 54, "raman_active": false, "kinetic_energy": "O 97%", "motion": "stretches Zr–O"}, {"frequency_cm-1": 417, "symmetry": "Bg", "relative_intensity": null, "raman_active": true, "kinetic_energy": "O 96%", "motion": "stretches Zr–O"}, {"frequency_cm-1": 421, "symmetry": "Bg", "relative_intensity": null, "raman_active": true, "kinetic_energy": "O 98%"}, {"frequency_cm-1": 422, "symmetry": "Ag", "relative_intensity": null, "raman_active": true, "kinetic_energy": "O 92%"}, {"frequency_cm-1": 426, "symmetry": "Au (∥ b)", "relative_intensity": 32, "raman_active": false, "kinetic_energy": "O 87%", "motion": "stretches Ca–O and Zr–O"}, {"frequency_cm-1": 433, "symmetry": "Bu (⊥ b)", "relative_intensity": 10, "raman_active": false, "kinetic_energy": "O 84%"}, {"frequency_cm-1": 442, "symmetry": "Ag", "relative_intensity": null, "raman_active": true, "kinetic_energy": "O 94%"}, {"frequency_cm-1": 449, "symmetry": "Bu (⊥ b)", "relative_intensity": 44, "raman_active": false, "kinetic_energy": "O 94%"}, {"frequency_cm-1": 451, "symmetry": "Bu (⊥ b)", "relative_intensity": 97, "raman_active": false, "kinetic_energy": "O 64%, Zr 22%", "motion": "stretches Zr–O"}, {"frequency_cm-1": 453, "symmetry": "Ag", "relative_intensity": null, "raman_active": true, "kinetic_energy": "O 98%"}, {"frequency_cm-1": 465, "symmetry": "Ag", "relative_intensity": null, "raman_active": true, "kinetic_energy": "O 96%"}, {"frequency_cm-1": 475, "symmetry": "Bu (⊥ b)", "relative_intensity": 100, "raman_active": false, "kinetic_energy": "O 83%"}, {"frequency_cm-1": 477, "symmetry": "Au (∥ b)", "relative_intensity": 100, "raman_active": false, "kinetic_energy": "O 90%", "motion": "stretches Zr–O"}, {"frequency_cm-1": 496, "symmetry": "Bg", "relative_intensity": null, "raman_active": true, "kinetic_energy": "O 91%", "motion": "stretches Zr–O"}, {"frequency_cm-1": 512, "symmetry": "Ag", "relative_intensity": null, "raman_active": true, "kinetic_energy": "O 92%", "motion": "stretches Zr–O"}, {"frequency_cm-1": 514, "symmetry": "Bu (⊥ b)", "relative_intensity": 17, "raman_active": false, "kinetic_energy": "O 92%", "motion": "stretches Zr–O"}, {"frequency_cm-1": 530, "symmetry": "Bu (⊥ b)", "relative_intensity": 16, "raman_active": false, "kinetic_energy": "O 91%", "motion": "stretches Zr–O"}, {"frequency_cm-1": 532, "symmetry": "Au (∥ b)", "relative_intensity": 3, "raman_active": false, "kinetic_energy": "O 97%", "motion": "stretches Zr–O"}, {"frequency_cm-1": 533, "symmetry": "Bg", "relative_intensity": null, "raman_active": true, "kinetic_energy": "O 97%", "motion": "stretches Zr–O"}, {"frequency_cm-1": 534, "symmetry": "Ag", "relative_intensity": null, "raman_active": true, "kinetic_energy": "O 95%", "motion": "stretches Zr–O"}, {"frequency_cm-1": 553, "symmetry": "Bu (⊥ b)", "relative_intensity": 3, "raman_active": false, "kinetic_energy": "O 89%"}, {"frequency_cm-1": 557, "symmetry": "Ag", "relative_intensity": null, "raman_active": true, "kinetic_energy": "O 90%", "motion": "stretches Zr–O"}, {"frequency_cm-1": 582, "symmetry": "Bu (⊥ b)", "relative_intensity": 2, "raman_active": false, "kinetic_energy": "O 96%", "motion": "stretches Zr–O"}, {"frequency_cm-1": 603, "symmetry": "Ag", "relative_intensity": null, "raman_active": true, "kinetic_energy": "O 97%", "motion": "stretches Ca–O and Zr–O"}, {"frequency_cm-1": 616, "symmetry": "Au (∥ b)", "relative_intensity": 0, "raman_active": false, "kinetic_energy": "O 97%", "motion": "stretches Zr–O"}, {"frequency_cm-1": 628, "symmetry": "Ag", "relative_intensity": null, "raman_active": true, "kinetic_energy": "O 98%", "motion": "stretches Zr–O"}, {"frequency_cm-1": 629, "symmetry": "Bg", "relative_intensity": null, "raman_active": true, "kinetic_energy": "O 97%", "motion": "stretches Zr–O"}, {"frequency_cm-1": 650, "symmetry": "Bu (⊥ b)", "relative_intensity": 1, "raman_active": false, "kinetic_energy": "O 98%", "motion": "stretches Zr–O"}, {"frequency_cm-1": 660, "symmetry": "Ag", "relative_intensity": null, "raman_active": true, "kinetic_energy": "O 95%", "motion": "stretches Zr–O"}, {"frequency_cm-1": 666, "symmetry": "Ag", "relative_intensity": null, "raman_active": true, "kinetic_energy": "O 96%", "motion": "stretches Zr–O"}, {"frequency_cm-1": 674, "symmetry": "Bu (⊥ b)", "relative_intensity": 0, "raman_active": false, "kinetic_energy": "O 95%", "motion": "stretches Zr–O"}, {"frequency_cm-1": 683, "symmetry": "Ag", "relative_intensity": null, "raman_active": true, "kinetic_energy": "O 93%", "motion": "stretches Zr–O"}, {"frequency_cm-1": 695, "symmetry": "Bu (⊥ b)", "relative_intensity": 0, "raman_active": false, "kinetic_energy": "O 94%", "motion": "stretches Zr–O"}, {"frequency_cm-1": 712, "symmetry": "Ag", "relative_intensity": null, "raman_active": true, "kinetic_energy": "O 84%, Zr 16%", "motion": "stretches Zr–O"}, {"frequency_cm-1": 716, "symmetry": "Bu (⊥ b)", "relative_intensity": 0, "raman_active": false, "kinetic_energy": "O 82%", "motion": "stretches Zr–O"}]}}, "structure": {"cell": {"a": 32.681, "b": 3.473, "c": 6.134, "beta": 92.28}, "sites": [["Ca", "2a", 0, 0, 0], ["Ca", "2d", 0, 0.5, 0.5], ["Zr", "4i", 0.0873, 0, 0.6688], ["Zr", "4i", 0.1919, 0, 0.3962], ["Zr", "4i", 0.2934, 0, 0.1161], ["Zr", "4i", 0.3951, 0, 0.8257], ["O", "4i", 0.0263, 0, 0.6928], ["O", "4i", 0.0727, 0, 0.0606], ["O", "4i", 0.1286, 0, 0.3949], ["O", "4i", 0.182, 0, 0.7578], ["O", "4i", 0.2301, 0, 0.1196], ["O", "4i", 0.2842, 0, 0.4764], ["O", "4i", 0.3314, 0, 0.8397], ["O", "4i", 0.39, 0, 0.1828], ["O", "4i", 0.4318, 0, 0.5612]], "relaxed_in": "r²SCAN", "starting_structure": "a calculated one from the Alexandria database"}, "ground_state": {"method": "r²SCAN", "program": "dft", "energy_above_hull_meV_per_atom": 102, "magnetic_order": "none"}, "notes_on_the_results": {"notes": ["The second strongest line, at 477 cm⁻¹, is 100% as strong as the strongest, so a small error could make them change places. No line or strength counts as a value, since the structure is unstable.", "The Born charges, as means over directions and each element's atoms, are 2.70 for Ca, 5.07 for Zr and −2.55 for O. A line's dipole needn't follow from the mean Born charges, since their principal values run from 1.70 to 4.02 for Ca and from −3.72 to −1.34 for O.", "An imaginary frequency means that in r²SCAN the crystal would distort along that vibration. Moving the atoms along the vibration at 113i cm⁻¹ would lower the space group to C2.", "The remaining notes are on the crystal's structure and ground state.", "Another structure of this formula, one from the Materials Project in space group C2/c, lies 98 meV per atom below the crystal."]}, "run_times": {"this_property": ["r²SCAN DFPT Γ-point phonons, permittivity and Born charges with their ground state (28 atoms, 64 k-points, further k-points of its own for the field's response): 8 s on one H100 GPU."]}}